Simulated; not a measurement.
{"formula": "SrBiCoRuO6", "space_group": "Pc", "property": "refractive index and optical absorption", "method": {"name": "r²SCAN+U by independent particles, moved to HSE06's gap, without excitons, local fields, phonons or spin–orbit coupling", "program": "dft", "known_error": "We have no test on magnets, and in our tests on 54 other crystals with direct gaps over 1.2 eV, it missed the refractive index measured below the gap by 3% on average."}, "notes": ["In a magnet one shift for all transitions is crude, and those within an ion's own shell, which colour many such crystals, are missing. With Bi, spin–orbit coupling could lower the edge by anything from almost nothing to about 1.2 eV, and no value from this spectrum is corrected for that. If p, d or f levels of Bi form a band edge, spin–orbit coupling mixes them, which can brighten a weak or forbidden transition, though not one that parity forbids.", "Spin–orbit coupling, which is left out, may change the gap and this spectrum.", "The onsets share the error of HSE06's gap. In our tests on 44 magnetic insulators of 3d metals, HSE06 missed the measured gap, mostly an edge of absorption, by 0.7 eV on average, and was usually too wide.", "Coordinates of k are in the reciprocal axes of the conventional cell.", "The remaining notes are on the crystal's structure and ground state.", "The magnetic orders were compared without spin–orbit coupling, which is strong on Ru, and can change which is lowest.", "r²SCAN+U can choose the wrong magnetic order, or give one to a crystal that really has none."], "caution": "Some of these results are doubtful; see the notes after them.", "values": {"refractive_index_at_long_wavelengths": 2.61, "electronic_permittivity": 6.84, "refractive_index_at_589_nm": 3.06, "refractive_index_at_589_nm_by_polarisation": {"along b": 2.99, "at 57° from c": 3.03, "at 21° from a": 3.17}, "birefringence_at_long_wavelengths": 0.077, "birefringence_at_589_nm": 0.18, "abbe_number": null, "onset_of_direct_absorption_at_1_per_μm_eV": 2.23, "onset_above_band_gap_eV": 0.28, "onset_of_direct_absorption_at_10_per_μm_eV": 2.36, "direct_absorption_at_589_nm_per_μm": 0, "efficiency_of_an_ideal_solar_cell_0.5_μm_thick_by_direct_absorption_percent": 15.1}, "structure": {"cell": {"a": 5.672, "b": 5.564, "c": 9.691, "beta": 125.78}, "sites": [["Sr", "2a", 0, 0.2363, 0], ["Bi", "2a", 0.484, 0.2022, 0.4968], ["Co", "2a", 0.7478, 0.2644, 0.2493], ["Ru", "2a", 0.2445, 0.2584, 0.7467], ["O", "2a", 0.0314, 0.4689, 0.7906], ["O", "2a", 0.074, 0.0316, 0.2872], ["O", "2a", 0.4375, 0.4849, 0.2229], ["O", "2a", 0.4717, 0.0332, 0.7007], ["O", "2a", 0.559, 0.1964, 0.9913], ["O", "2a", 0.9258, 0.2382, 0.5075]], "relaxed_in": "r²SCAN+U (U = 2.3 eV on Co)", "starting_structure": "a calculated one from the Materials Project"}, "ground_state": {"method": "r²SCAN+U", "program": "dft", "energy_above_hull_meV_per_atom": 10, "magnetic_order": "antiferromagnetic"}, "notes_on_the_results": {"notes": ["Every transition is moved up by 0.88 eV, which makes the least direct gap 2.23 eV, as in HSE06. The band gap in HSE06 is 1.96 eV, and without phonons nothing is absorbed between the two.", "The transition across r²SCAN+U's least direct gap, at a point near k = (0.29, 0.05, −0.54), is weak: its Kane energy 2|p|²/m is 0.06 eV, as a mean over polarisations. No transition at that point up to 3.0 eV higher has a mean Kane energy of 1 eV.", "The polarisations' onsets lie close together: their spread, from where one reaches 1 per μm to where all do, is 0.02 eV.", "Up to 9 eV, the mean ε₂, smoothed by 0.1 eV, has peaks of 5.0 at 2.7 eV, 5.2 at 3.9 eV and 6.3 at 5.5 eV.", "The mean index rises by 0.1721 from 656 to 486 nm, for an Abbe number of 12.0, which doesn't count, since the crystal absorbs at or near those wavelengths.", "Sunlight (AM1.5G) offers 15.5 mA/cm² above the band gap of 1.96 eV, of which a film 500 nm thick on a mirror, with no reflection at its front, absorbs 10.0 by direct transitions. With only the radiative loss of a perfect absorber with that gap, a film's efficiency would be 15.1%.", "HSE06 can hold up moments and open a false gap in a compound of a 4d or 5d metal that is really a metal, as many ruthenates and molybdates are.", "The remaining notes are on the crystal's structure and ground state.", "The crystal's relaxation moved far from the starting structure.", "The crystal has moments on Ru, which has no U, and in our tests on such compounds the gap in r²SCAN+U was typically a third of HSE06's."]}, "run_times": {"this_property": ["HSE06 single point with band energies (20 atoms, 36 k-points, bands at 7 k-points, spin-polarised): 2.2 min on 16 vCPUs (AMD EPYC).", "r²SCAN+U single point with independent-particle optics (20 atoms, 160 k-points, 80-point k-mesh for the optics, 180 bands, k·p interpolation between the k-points, spin-polarised): 2.4 min on 16 vCPUs (AMD EPYC).", "r²SCAN+U single point with independent-particle optics (20 atoms, 160 k-points, 1 k-point for the optics, 56 empty bands, spin-polarised): 4.5 min on 16 vCPUs (AMD EPYC).", "Together these used 2.4 vCPU-hours."]}}